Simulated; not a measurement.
{"formula": "TiFeIrAl", "space_group": "F-43m", "property": "point defect", "of": {"defect": "Al vacancy"}, "method": {"name": "HSE06 supercell at one k-point, with the atoms held where r²SCAN left them after a search in PBEsol, and corrected for its size", "program": "VASP 6.6.1, with our DFT code for the band gap and the permittivities, and pydefect 0.10.1 for the correction"}, "notes": ["Charges from +3 to −3 were calculated, in a supercell of 64 atoms whose images lie 10.3 Å apart. There, at one mean-value k-point, away from Γ, VASP relaxed ten defect structures with PBEsol, and then, with r²SCAN, the best at each charge that the defect held. A relaxation stops, often at its first step in the second functional, once it is predicted to gain under 4 meV more in the first or 8 meV in the second, and that gain is counted. One that runs out of steps may have up to 50 meV left. The size correction (after Kumagai and Oba) uses a static permittivity of 45.", "HSE06 may make the gap of a non-magnetic compound of Fe far too wide, as it does pyrite's by over 1 eV, so levels may lie nearer one edge or both than is given.", "The remaining notes are on the crystal's structure and ground state.", "In an intermetallic compound, boride, carbide or silicide of a transition metal, the gap in r²SCAN can be too wide as well as too narrow."], "caution": "Some of these results are doubtful; see the notes after them.", "values": {"host_band_gap_eV": 1.62, "stable_charges": null, "transition_levels": [{"charges": "0/-1", "above_valence_band_eV": null, "below_conduction_band_eV": null}, {"charges": "-1/-2", "above_valence_band_eV": null, "below_conduction_band_eV": null}, {"charges": "-2/-3", "above_valence_band_eV": null, "below_conduction_band_eV": null}]}, "structure": {"cell": {"a": 5.946}, "sites": [["Ti", "4a", 0, 0, 0], ["Fe", "4c", 0.25, 0.25, 0.25], ["Ir", "4d", 0.75, 0.75, 0.75], ["Al", "4b", 0.5, 0.5, 0.5]], "relaxed_in": "r²SCAN", "starting_structure": "a calculated one from the Open Quantum Materials Database"}, "ground_state": {"method": "r²SCAN", "program": "our DFT code", "energy_above_hull_meV_per_atom": 0, "magnetic_order": "none"}, "notes_on_the_results": {"notes": ["VASP then ran HSE06 on two of the defect's structures and on the perfect cell, with the atoms held. Those are the states that were stable in r²SCAN or might become so, and the hybrid hasn't tested any other charge. The valence-band top is the perfect cell's highest level, moved by r²SCAN's step from its k-point to the true top, and the gap of 1.6 eV is HSE06's by our DFT code. These values leave out spin–orbit coupling, which narrows the ground state's gap by 0.02 eV.", "A carrier that is widely spread in r²SCAN isn't shown to be localised in the hybrid. In so small a cell its exchange with itself and the size correction then make its level too deep, so that isn't settled. In our tests such acceptors came out 0.15 to 0.35 eV deeper than measured.", "As the Fermi level rises through the gap, the defect's charge seems to go from 0 to −1, then −2, then −3. (0/−1) isn't settled: at a charge of 0, a further hole may well be held like the one before it, but this method can't show by how much. (−1/−2) isn't settled: at a charge of −1, a further hole may well be held like the one before it, but this method can't show by how much. (−2/−3) isn't settled, and came out 1.24 eV above the valence-band top and 0.38 eV below the conduction-band bottom. It isn't known whether the defect can turn positive.", "Counting from the valence-band top, the study from r²SCAN's energies, in the same gap, has (0/−1) shallow, under 0.01 eV from the valence-band top by a hydrogen-like model; (−1/−2) shallow, about 0.015 eV from the valence-band top by a hydrogen-like model; (−2/−3) shallow, about 0.034 eV from the valence-band top by a hydrogen-like model.", "At a charge of −2, with one unpaired electron and 38% of the atoms' spin on six Fe, its 4 nearest Fe (at first 2.57 Å away) move by under 0.05 Å on average, its 4 nearest Ir (at first 2.57 Å away) move by under 0.05 Å on average, and its 6 nearest Ti (at first 2.97 Å away) move about 0.05 Å inwards. At a charge of −3, its 4 nearest Fe (at first 2.57 Å away) move by under 0.05 Å on average, its 4 nearest Ir (at first 2.57 Å away) move by under 0.05 Å on average, and its 6 nearest Ti (at first 2.97 Å away) move about 0.05 Å inwards.", "At a charge of −2, HSE06 leaves a force of 1.2 eV/Å, net of any in the perfect cell, on an atom, so that state might gain up to some tenths of an eV by relaxing.", "At a charge of −2 the host's own atoms have taken moments in the hybrid, which the runs without spin lack. That can make it far too stable, so these levels and energies can't be trusted."], "on_the_method": {"known_error": "This sort of defect wasn't checked systematically, but donors' levels deeper than 0.1 eV were 0.3 eV from measured ones on average, and anion vacancies' 0.5 eV."}}, "run_times": {"this_property": ["Our DFT code, r²SCAN single point (4 atoms, 6×6×6 k-mesh): 3 s on 4 vCPUs (AMD EPYC).", "Our DFT code, HSE06 single point with band energies (4 atoms, 7×7×7 k-mesh, bands at 1 k-point): 18 s on 16 vCPUs (Intel Xeon).", "Our DFT code, r²SCAN single point with band energies (4 atoms, 7×7×7 k-mesh, bands at 4 k-points): 3 s on 4 vCPUs (AMD EPYC).", "Our DFT code, r²SCAN DFPT Γ-point phonons, permittivity and Born charges with their ground state (4 atoms, 9×9×9 k-mesh, 14×14×14 k-mesh for the density and further k-points of its own for the field's response): 46 s on 4 vCPUs (AMD EPYC).", "pydefect, finite-size charge corrections, 13 runs: 1 to 2 s each on 4 vCPUs (AMD EPYC), summing to 17 s.", "Its runs, timed or not, include those on the perfect crystal, and the semilocal search for the defect's structures."]}}